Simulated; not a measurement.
{"formula": "Ti8Co2Bi", "space_group": "C2/m", "property": "a calculation that gave no result", "of": {"calculation": "a search for hops in a learned potential", "settings": {"ion": "Ti", "by": "vacancy"}}, "method": {"name": "a search for hops in a learned potential, for the crystal as relaxed in r²SCAN", "program": "UPET 0.3.1, and the DFT code"}, "notes": ["The remaining notes are on the crystal's structure and ground state.", "r²SCAN puts the magnetic metals Cr, Fe and Co too low in energy beside many of their compounds, so one that has been made can seem unstable, most of all where that element is among its competing phases.", "r²SCAN can give a metal moments that are too large, or that the real one lacks, and can choose the wrong order."], "caution": "The crystal's structure or ground state is in some doubt; see the notes after the results.", "structure": {"cell": {"a": 14.573, "b": 4.124, "c": 6.903, "beta": 118.11}, "sites": [["Ti", "4i", 0.0927, 0, 0.4752], ["Ti", "4i", 0.1872, 0, 0.9519], ["Ti", "4i", 0.3119, 0, 0.7073], ["Ti", "4i", 0.4489, 0, 0.2692], ["Co", "4i", 0.31, 0, 0.356], ["Bi", "2a", 0, 0, 0]], "relaxed_in": "r²SCAN", "starting_structure": "a calculated one from the Alexandria database"}, "ground_state": {"method": "r²SCAN", "program": "dft", "energy_above_hull_meV_per_atom": 53, "magnetic_order": "antiferromagnetic", "kind_of_order_is_decided_in_this_method": false}, "notes_on_the_results": {"notes": ["No barrier is given for Ti by vacancies in all three directions, since the lowest path that was found between Ti's own sites needs a hop of 3.07 Å, while Co's lie 2.37 Å from them, so that a cycle of jumps through those, which isn't tried, may be lower. So DFT had no sound path to calculate. The search ran in the learned potential PET-OMat, in a supercell of 66 atoms that repeats every 9.6 Å, with the crystal's lattice held. The vacancy and its saddles were then relaxed again in a cell of 264 atoms (14.6 Å), whose energies are given. The vacancy is lowest at Ti2. It is 0.41 eV higher at Ti4, 0.95 eV higher at Ti1 and 1.20 eV higher at Ti3. Energies are counted from the vacancy's lowest form. The vacancy's lowest hops are one from Ti2 to Ti2, of 2.63 Å, with its saddle at 0.15 eV; one from Ti2 to Ti4, of 2.77 Å, at 0.52 eV; one from Ti2 to Ti1, of 2.91 Å in the ac plane, at 1.04 eV; one from Ti4 to Ti4, of 2.81 Å in the ac plane, at 1.06 eV (1.30 in the smaller cell); one from Ti4 to Ti1, of 2.80 Å, at 1.13 eV. Of 24 candidate hops, 10 were followed to a saddle. As the potential relaxes them, without DFT, the hops that it followed to a saddle cross the crystal in all three directions at 1.83 eV, which fails a check and may be far off. That figure doesn't count as a value. Every barrier, place, length and energy here, but the perfect crystal's, comes from structures that the learned potential relaxed and DFT didn't. For such a defect a potential can be much farther from DFT than for a simple ion in a salt. In the supercell the potential has 0.15 eV for the saddle that limits its own easiest path, and on the same structures, with no atom moved, a second potential, MACE-MPA-0, has 0.15 eV.", "The remaining notes are on the crystal's structure and ground state.", "The magnetic order is undecided, since the lowest states are too close to rank with confidence."]}, "run_times": {"this_calculation": ["The learned potential PET-OMat, relaxations and nudged elastic bands for a vacancy's hops, then single points of the smaller cell in MACE-MPA-0 (65 atoms, at least 10 paths, minima and saddles relaxed again with 263 atoms): 9.0 min on 16 vCPUs (AMD EPYC)."]}}